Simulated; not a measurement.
{"formula": "Sc6NiRu5", "space_group": "Immm", "property": "Mössbauer parameters", "of": {"nucleus": "99Ru"}, "method": {"name": "r²SCAN", "program": "dft", "known_error": "In our tests its isomer shifts missed 11 measured ones by 0.06 mm/s on average, of a range of 1.9."}, "notes": ["The parameters are for atoms at rest. Velocities are for the γ ray of 89.4 keV. The coupling is eQVzz, for the excited level's tabulated quadrupole moment Q of +231 mb (Stone, IAEA, INDC(NDS)-0833, 2021). A site's number counts its element's sites in the structure's order.", "The isomer shift is against Ru metal, from the density at the nucleus by a straight line that is fitted to the measured shifts of 11 sites. Four of those are complex ions, which we calculated in salts of our own choice. We haven't compared this nucleus's calculated couplings with measured ones."], "values": {"sites": {"Ru1": {"isomer_shift_mm_per_s": -0.1, "quadrupole_coupling_mm_per_s": 0.39, "Vzz_1e21_V_per_m2": 4.98, "asymmetry": 0.04, "Vzz_axis": "along b"}, "Ru2": {"isomer_shift_mm_per_s": -0.1, "quadrupole_coupling_mm_per_s": -0.19, "Vzz_1e21_V_per_m2": -2.47, "asymmetry": 0.34, "Vzz_axis": "along b"}, "Ru3": {"isomer_shift_mm_per_s": -0.11, "quadrupole_coupling_mm_per_s": -0.01, "Vzz_1e21_V_per_m2": -0.155, "asymmetry": 0.27, "Vzz_axis": "along b"}}, "mean_isomer_shift_mm_per_s": -0.1}, "structure": {"cell": {"a": 4.505, "b": 6.379, "c": 13.494}, "sites": [["Sc", "4g", 0, 0.253, 0], ["Sc", "8l", 0, 0.2482, 0.3323], ["Ni", "2b", 0, 0.5, 0.5], ["Ru", "2c", 0.5, 0.5, 0], ["Ru", "4i", 0, 0, 0.164], ["Ru", "4j", 0.5, 0, 0.3334]], "relaxed_in": "r²SCAN", "starting_structure": "a calculated one from the Alexandria database"}, "ground_state": {"method": "r²SCAN", "program": "dft", "energy_above_hull_meV_per_atom": 0, "magnetic_order": "none"}, "notes_on_the_results": {"notes": ["By Löwdin's projections, Ru1's d orbitals hold 7.64 electrons, and dxy + dx²−y² − (dxz + dyz)/2 − dz² is −0.01, with z along the axis of Vzz; Ru2's d orbitals hold 7.66 electrons, and dxy + dx²−y² − (dxz + dyz)/2 − dz² is 0.00, with z along the axis of Vzz; Ru3's d orbitals hold 7.62 electrons, and dxy + dx²−y² − (dxz + dyz)/2 − dz² is −0.01, with z along the axis of Vzz. These counts move charge from anions to cations, so they compare only between sites with like neighbours, and to about 0.03 electron. A positive imbalance makes Vzz more positive, but uneven p orbitals, which aren't counted, often outweigh it."]}, "run_times": {"this_property": ["r²SCAN single point with electric field gradients, 2 runs (12 atoms): 12 s (480 k-points) and 19 s (960 k-points) on 16 vCPUs (AMD EPYC).", "r²SCAN single point (12 atoms, 480 k-points): 21 s on 16 vCPUs (AMD EPYC).", "Together these used 14 vCPU-minutes."]}}